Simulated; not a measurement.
{"formula": "NaPb2PuO6", "space_group": "R3", "property": "band gap", "method": {"name": "HSE06, without phonons or spin–orbit coupling", "program": "dft", "known_error": "We have no test on such magnets, and in our tests on four magnetic dioxides of actinides HSE06 missed the measured gap by 0.3 eV on average."}, "notes": ["The least direct gap is taken within one spin.", "Spin–orbit coupling, which is left out, splits a partly filled f shell, and may change this gap markedly.", "Coordinates of k are in the reciprocal axes of the conventional cell.", "The remaining notes are on the crystal's structure and ground state.", "A partly filled 5f shell has several states in r²SCAN, and a calculation can end in one that is up to 0.1 eV per atom above the lowest, with another gap and another ranking of the magnetic orders.", "r²SCAN puts the filled 5f levels of plutonium too high and the empty ones too low, so the real gap may be much wider than r²SCAN's, as it was by 1.5 to 2 eV in our tests of three dioxides.", "r²SCAN can choose the wrong magnetic order, or give one to a crystal that really has none."], "caution": "The crystal's structure or ground state is in some doubt; see the notes after the results.", "values": {"band_gap_eV": 2.42, "gap_type": "indirect, but nearly direct", "valence_top_at": "zone-boundary point k = (0, 0.5, 1)", "conduction_bottom_at": "zone-boundary point k = (0.5, 0, 0.5)", "least_direct_gap_eV": 2.44, "least_direct_gap_at": "zone-boundary point k = (0, 0.5, 1)", "band_gap_with_spin_orbit_eV": null}, "structure": {"cell": {"a": 6.013, "c": 14.569}, "sites": [["Na", "3a", 0, 0, 0], ["Pb", "3a", 0, 0, 0.2272], ["Pb", "3a", 0, 0, 0.7365], ["Pu", "3a", 0, 0, 0.5093], ["O", "9b", 0.0525, 0.7666, 0.5932], ["O", "9b", 0.0918, 0.3531, 0.1031]], "relaxed_in": "r²SCAN", "starting_structure": "a calculated one from the Alexandria database"}, "ground_state": {"method": "r²SCAN", "program": "dft", "energy_above_hull_meV_per_atom": 75, "band_gap_eV": 1.56, "band_gap_with_spin_orbit_eV": 1.16, "magnetic_order": "ferromagnetic", "kind_of_order_is_decided_in_this_method": false}, "notes_on_the_results": {"notes": ["Both edges belong to the majority spin.", "HSE06 with spin–orbit coupling isn't set up here for magnets. The change that the coupling makes in r²SCAN would leave a gap of 2.02 eV, but what it does to this partly filled shell there needn't hold in HSE06.", "The remaining notes are on the crystal's structure and ground state.", "The ground state's moments on plutonium are the spins alone, without the orbital moments that spin–orbit coupling brings. The real moments on plutonium, and their order, may be quite different, or they may vanish.", "The magnetic order is undecided, since the lowest states are too close to rank with confidence."]}, "run_times": {"this_property": ["HSE06 single point with band energies, 2 runs (10 atoms, 4×4×4 k-mesh, bands at 1 k-point, spin-polarised): 93 s to 2.3 min each on 16 vCPUs (Intel Xeon).", "PBEsol+U single point, 2 runs (10 atoms, 16 k-points, spin-polarised): 7 to 9 s each on 4 vCPUs (Intel Xeon).", "PBEsol+U search for the lowest filling of the orbitals (10 atoms, 16 k-points, spin-polarised, light settings): 39 s on 4 vCPUs (Intel Xeon).", "Together these used 65 vCPU-minutes."]}}